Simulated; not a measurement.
{"formula": "Y7Mg", "space_group": "Fm-3m", "property": "Bader charges", "method": {"name": "r²SCAN, with Bader's analysis of the density", "program": "our DFT code", "known_error": "In our tests on over 100 crystals, our DFT code's and VASP's mean charges of an element differed by 0.01 e in the median, and by about 0.3 e at most, in perchlorates, where our DFT code's match a calculation with all the electrons."}, "notes": ["A Bader charge is not an oxidation state: in a salt it's usually smaller, and in an alloy it also counts how the atoms share the space.", "Our own script averages the atoms' charges, and gives any maximum of the density on a bond between two like atoms of a non-metal or metalloid to those atoms.", "Electrons between the atoms, as in an electride, count as an atom's unless the density has a maximum there."], "caution": "Some of these results are doubtful; see the notes after them.", "values": {"mean_charges_e": {"Y": null, "Mg": -1.12}, "mean_basin_volumes_Å3": {"Y": 30.1, "Mg": 36.5}, "electrons_outside_the_atoms_per_formula_unit": null}, "structure": {"cell": {"a": 10.085}, "sites": [["Y", "4a", 0, 0, 0], ["Y", "24d", 0, 0.25, 0.25], ["Mg", "4b", 0.5, 0.5, 0.5]], "relaxed_in": "r²SCAN", "starting_structure": "a calculated one from the Alexandria database"}, "ground_state": {"method": "r²SCAN", "program": "our DFT code", "energy_above_hull_meV_per_atom": 102, "magnetic_order": "none"}, "notes_on_the_results": {"notes": ["The density has maxima away from the nuclei, whose 0.93 electrons per formula unit belong to no atom.", "Some are so faint that a small change of the density could remove them. Y has +0.29 e with them and about +0.16 without, so its charge is not settled.", "The basins leave out 3% of the cell, where the density is under 0.001 electrons per bohr³ or belongs to no atom."]}, "run_times": {"this_property": ["Our DFT code, r²SCAN single point with Bader charges (8 atoms, 7×7×7 k-mesh): 63 s on 4 vCPUs (AMD EPYC)."]}}